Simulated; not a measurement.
{"material": "amorphous C₅₆H₄₄ at 2.476 g/cm³", "family": "covalent amorphous films", "design": {"base": "C", "second": "H", "second_percent": 44, "third": null, "third_percent": 0, "fourth": null, "fourth_percent": 0, "packing": 103}, "nominal_atomic_percent": {"C": 56.0, "H": 44.0}, "method": "One cell of this glass, which learned potentials quenched from the melt and DFT then relaxed. One cell's values scatter about the glass's. Springs hindered gas molecules from forming while it was hot, and where there is Si they also hinder any O from bonding to C or H. The density is an input. So fast a quench leaves far more dangling bonds than a real film has, and the composition may really crystallise or unmix. VASP then calculated the cells in r²SCAN+rVV10 at one k-point, without spin. A learned potential proposes how the ions follow a strain or a field, and directions in which it slides are pinned. That can leave one cell's modulus a fifth too high. The moduli are Voigt's averages, an upper bound. Neighbours are counted within 0.4 Å of the sum of their covalent radii but not across four-membered rings, and their means are over the atoms other than hydrogen. The mean bond length averages each kind of bond's median, and leaves out bonds to hydrogen. The formation energy is from the elements' crystals and molecules, with no correction. The electrons' responses are plain r²SCAN's. The spectrum is of independent electrons on a finer mesh, with the empty bands raised by HSE06's shift. The index is at 633 nm, from ε∞ in a finite field, with that spectrum's dispersion.", "check_against_measurements": {"summary": "Against measurements on deposited films, at their measured densities, this method's mean error, and its root-mean-square error in a change, were: Young's modulus 15% high and 31% (9 cases, and 4 with no value); index 31% high and 76% (10 cases, and 7 with no value); dielectric constant κ 4% low and 23% (13 cases, and 1 with no value). Over amorphous materials of all sorts, they were 1% high and 2% for 50 bond lengths, and 1% high and 13% for 53 coordination numbers. The index did no better than predicting no change. No formation energy or thermal conductivity was compared.", "properties": {"Young's modulus": {"bar": "missed, with an error in a change of 31%, against a bar of 22% and 143% for predicting no change", "least_change_taken_as_resolved": "37%"}, "dielectric constant κ": {"bar": "missed, with an error in a change of 23%, against a bar of 15% and 40% for predicting no change", "least_change_taken_as_resolved": "27%"}, "mean bond length": {"bar": "missed, with an error in a change of 2.7% among films, against a bar of 2% and 22% for predicting no change", "least_change_taken_as_resolved": "4%"}, "mean coordination number": {"bar": "missed, with an error in a change of 13% (15% among films), against a bar of 10% and 69% for predicting no change", "least_change_taken_as_resolved": "17%"}}, "failed": {"refractive index": "an error in a change of 76%, against a bar of 3.5% and 18% for predicting no change"}}, "atoms_in_the_cell": {"C": 82, "H": 64}, "density_g_per_cm3": 2.476, "youngs_modulus_gpa": 382.375, "mean_coordination": 3.854, "mean_bond_length_angstrom": 1.508, "formation_energy_ev_per_atom": 0.262, "pressure_gpa": 29.166, "bulk_modulus_gpa": 259.065, "shear_modulus_gpa": 152.462, "failures": [], "structure_from_the_learned_potential": {"cubic_cell_side_angstrom": 8.895, "positions_angstrom": {"C": [[2.672, 8.527, 7.175], [6.813, 6.666, 7.088], [7.284, 8.396, 5.432], [4.885, 2.625, 3.631], [5.302, 3.324, 2.35], [0.291, 7.003, 1.793], [2.337, 4.685, 8.41], [0.525, 3.319, 2.73], [6.185, 7.726, 6.2], [6.677, 5.757, 2.174], [5.983, 1.62, 3.984], [4.417, 1.375, 6.251], [7.695, 3.156, 4.602], [0.009, 4.713, 2.493], [6.847, 2.034, 5.117], [8.836, 5.556, 3.722], [1.986, 3.332, 3.114], [8.743, 6.974, 3.16], [1.193, 5.015, 0.424], [8.612, 8.129, 7.873], [0.966, 7.77, 3.812], [4.565, 0.281, 1.818], [1.824, 1.482, 8.797], [4.931, 7.341, 5.454], [6.915, 8.574, 1.414], [3.888, 0.425, 7.251], [8.199, 0.438, 1.401], [4.71, 4.221, 0.275], [8.117, 1.53, 0.298], [4.629, 3.403, 4.84], [0.907, 2.137, 6.252], [0.481, 2.172, 8.668], [6.085, 4.404, 6.542], [2.551, 0.544, 4.31], [1.288, 0.386, 3.497], [2.268, 7.056, 3.318], [7.457, 4.21, 0.446], [0.297, 1.328, 4.105], [6.39, 4.347, 2.719], [6.786, 4.36, 4.161], [2.178, 4.656, 3.776], [4.95, 7.828, 2.325], [0.154, 1.06, 5.54], [3.666, 6.197, 0.904], [0.307, 4.321, 7.308], [8.756, 4.858, 8.627], [4.849, 7.025, 1.061], [5.851, 2.333, 1.132], [7.287, 2.683, 0.843], [0.168, 2.817, 7.336], [3.612, 5.349, 2.117], [1.525, 0.56, 2.037], [1.697, 4.911, 7.087], [3.732, 5.264, 8.598], [0.57, 8.459, 1.315], [1.962, 0.031, 8.373], [3.887, 6.517, 6.223], [4.479, 6.048, 7.519], [1.027, 5.102, 4.587], [6.102, 5.005, 0.033], [7.476, 5.671, 4.298], [4.074, 3.94, 1.702], [7.461, 7.46, 8.147], [5.755, 0.766, 1.073], [4.967, 2.779, 8.879], [1.088, 5.583, 1.729], [7.153, 6.753, 3.178], [0.822, 8.157, 8.78], [2.706, 2.993, 1.822], [2.15, 1.575, 1.376], [5.896, 5.531, 7.485], [7.588, 4.68, 1.853], [5.6, 4.435, 5.11], [1.581, 6.356, 6.866], [6.945, 7.404, 0.503], [8.708, 2.532, 3.726], [6.119, 6.251, 0.908], [7.595, 0.913, 5.825], [2.274, 5.663, 2.71], [6.392, 7.986, 2.729], [2.645, 7.216, 6.713], [3.89, 2.784, 5.956]], "H": [[2.708, 8.569, 0.204], [0.481, 2.792, 1.804], [5.199, 5.407, 4.873], [0.672, 4.329, 5.218], [6.611, 1.507, 3.113], [8.888, 8.371, 6.886], [6.256, 2.477, 5.882], [7.612, 1.057, 8.361], [3.558, 5.696, 5.598], [4.352, 7.449, 3.119], [7.675, 2.678, 1.848], [1.229, 2.862, 5.522], [2.514, 2.09, 8.229], [2.79, 6.829, 0.798], [3.988, 2.081, 3.405], [4.266, 0.975, 2.558], [3.712, 0.173, 1.176], [8.398, 5.874, 8.48], [2.849, 2.727, 5.707], [2.515, 3.609, 8.395], [2.153, 2.578, 3.842], [1.202, 7.108, 8.775], [1.334, 5.924, 5.233], [3.408, 0.201, 3.763], [2.665, 7.714, 2.558], [4.039, 2.245, 0.046], [0.644, 3.037, 0.409], [2.474, 8.852, 5.209], [7.198, 8.37, 4.388], [8.222, 0.949, 2.346], [5.634, 0.608, 0.003], [3.925, 3.419, 6.831], [4.336, 5.675, 2.862], [2.968, 7.038, 4.142], [2.271, 4.409, 6.322], [4.84, 7.772, 0.277], [8.574, 4.726, 6.534], [8.179, 7.803, 5.57], [1.804, 1.691, 6.636], [3.857, 0.934, 8.192], [7.526, 6.048, 5.284], [0.935, 7.672, 4.885], [8.318, 6.811, 1.134], [4.459, 8.23, 5.075], [7.66, 6.213, 6.601], [5.228, 6.824, 4.553], [4.592, 7.021, 7.968], [2.105, 3.571, 1.129], [8.231, 3.553, 5.443], [3.126, 4.636, 4.336], [5.934, 8.489, 6.918], [0.585, 6.735, 6.973], [6.436, 8.793, 3.394], [4.464, 0.874, 5.315], [4.685, 8.617, 7.418], [5.432, 1.472, 6.586], [2.719, 1.54, 4.629], [7.383, 1.014, 6.883], [5.668, 3.545, 7.008], [5.504, 0.685, 4.201], [7.136, 4.201, 6.533], [0.671, 0.144, 5.762], [5.481, 2.485, 7.985], [7.995, 2.672, 7.194]]}}, "structure_relaxed_by_dft": {"cubic_cell_side_angstrom": 8.895, "positions_angstrom": {"C": [[2.649, 8.521, 7.159], [6.832, 6.659, 7.093], [7.301, 8.392, 5.433], [4.886, 2.64, 3.648], [5.31, 3.346, 2.369], [0.315, 7.006, 1.753], [2.348, 4.657, 8.37], [0.534, 3.324, 2.719], [6.192, 7.704, 6.173], [6.692, 5.793, 2.165], [5.962, 1.628, 4.002], [4.404, 1.421, 6.298], [7.698, 3.158, 4.62], [0.034, 4.729, 2.461], [6.838, 2.035, 5.131], [8.845, 5.568, 3.698], [1.988, 3.346, 3.111], [8.743, 6.989, 3.132], [1.206, 5.287, 0.302], [8.624, 8.147, 7.886], [0.964, 7.783, 3.805], [4.553, 0.309, 1.815], [1.861, 1.489, 8.809], [4.925, 7.34, 5.431], [6.9, 8.617, 1.452], [3.872, 0.408, 7.257], [8.185, 0.477, 1.451], [4.713, 4.229, 0.272], [8.125, 1.563, 0.332], [4.625, 3.43, 4.857], [0.911, 2.118, 6.267], [0.513, 2.203, 8.694], [6.081, 4.397, 6.561], [2.581, 0.546, 4.31], [1.306, 0.4, 3.505], [2.275, 7.07, 3.326], [7.454, 4.233, 0.448], [0.306, 1.342, 4.11], [6.4, 4.37, 2.726], [6.8, 4.369, 4.174], [2.189, 4.664, 3.775], [4.924, 7.849, 2.314], [0.149, 1.054, 5.543], [3.648, 6.204, 0.886], [0.305, 4.305, 7.283], [8.711, 4.879, 8.58], [4.816, 7.045, 1.048], [5.864, 2.351, 1.154], [7.298, 2.709, 0.873], [0.177, 2.805, 7.348], [3.617, 5.369, 2.109], [1.534, 0.578, 2.038], [1.706, 4.871, 7.048], [3.734, 5.255, 8.575], [0.561, 8.5, 1.309], [1.948, 0.009, 8.38], [3.889, 6.507, 6.209], [4.49, 6.055, 7.506], [1.031, 5.097, 4.569], [6.097, 5.026, 0.04], [7.498, 5.686, 4.3], [4.09, 3.959, 1.701], [7.395, 7.516, 8.158], [5.763, 0.789, 1.089], [4.995, 2.787, 8.881], [1.086, 5.625, 1.738], [7.164, 6.777, 3.18], [0.692, 8.389, 8.761], [2.725, 3.02, 1.824], [2.185, 1.582, 1.384], [5.908, 5.535, 7.492], [7.591, 4.71, 1.85], [5.628, 4.45, 5.12], [1.585, 6.328, 6.812], [6.888, 7.472, 0.483], [8.713, 2.543, 3.733], [6.093, 6.287, 0.905], [7.593, 0.91, 5.836], [2.288, 5.675, 2.718], [6.36, 7.994, 2.744], [2.634, 7.206, 6.684], [3.865, 2.821, 5.972]], "H": [[2.636, 8.486, 0.236], [0.486, 2.759, 1.819], [5.21, 5.41, 4.88], [0.661, 4.305, 5.167], [6.591, 1.49, 3.134], [0.048, 8.252, 6.885], [6.243, 2.491, 5.88], [7.619, 1.108, 8.389], [3.568, 5.68, 5.587], [4.32, 7.479, 3.11], [7.671, 2.722, 1.882], [1.244, 2.843, 5.541], [2.561, 2.049, 8.203], [2.771, 6.836, 0.79], [3.976, 2.116, 3.42], [4.259, 0.999, 2.562], [3.717, 0.217, 1.152], [8.298, 5.846, 8.368], [2.836, 2.742, 5.682], [2.456, 3.591, 8.456], [2.153, 2.592, 3.841], [1.293, 6.28, 8.752], [1.322, 5.91, 5.235], [3.429, 0.161, 3.776], [2.665, 7.726, 2.558], [4.072, 2.24, 0.003], [0.672, 3.074, 0.412], [2.486, 0.008, 5.242], [7.243, 8.372, 4.384], [8.214, 0.986, 2.399], [5.654, 0.627, 0.015], [3.86, 3.464, 6.845], [4.356, 5.697, 2.839], [2.962, 7.074, 4.162], [2.246, 4.353, 6.274], [4.802, 7.795, 0.265], [8.583, 4.688, 6.485], [8.186, 7.799, 5.589], [1.806, 1.654, 6.647], [3.914, 0.827, 8.243], [7.564, 6.05, 5.293], [0.929, 7.673, 4.879], [8.391, 6.766, 1.093], [4.449, 8.247, 5.094], [7.694, 6.212, 6.625], [5.201, 6.841, 4.512], [4.605, 7.03, 7.941], [2.136, 3.58, 1.127], [8.215, 3.525, 5.483], [3.142, 4.616, 4.336], [5.933, 8.47, 6.891], [0.599, 6.696, 6.969], [6.358, 8.766, 3.449], [4.484, 0.928, 5.358], [4.667, 8.585, 7.301], [5.413, 1.514, 6.659], [2.788, 1.551, 4.581], [7.387, 0.992, 6.899], [5.554, 3.592, 7.011], [5.465, 0.702, 4.221], [7.113, 4.11, 6.616], [0.663, 0.136, 5.764], [5.559, 2.506, 8.009], [8.001, 2.647, 7.226]]}}, "run_times": ["melt and quenches on learned NEPs in LAMMPS, and an anneal on PET-MAD-S 1.6, 6 runs (145 to 146 atoms): 8,382 to 11,953 s each on 4 vCPUs (AMD EPYC).", "r²SCAN+rVV10 relaxation in VASP, 6 runs (145 to 146 atoms): 298 to 748 s each on 16 vCPUs (AMD EPYC, Intel Xeon).", "r²SCAN response to a field in VASP, 2 runs (145 to 146 atoms): 706 to 1,616 s each on 16 vCPUs (AMD EPYC).", "r²SCAN+rVV10 force constants in VASP, 2 runs (145 to 146 atoms): 509 to 1,558 s each on 16 vCPUs (AMD EPYC, Intel Xeon).", "r²SCAN+rVV10 elastic constants in VASP, 6 runs (145 to 146 atoms): 541 to 1,722 s each on 16 vCPUs (AMD EPYC, Intel Xeon).", "HSE06 levels in VASP, 4 runs (145 to 146 atoms): 70 to 823 s each on 16 vCPUs (AMD EPYC).", "r²SCAN optical spectrum in VASP, 4 runs (145 to 146 atoms): 445 to 748 s each on 16 vCPUs (AMD EPYC, Intel Xeon).", "r²SCAN response to a field in VASP, with no result, 2 runs: 76 to 250 s each on 16 vCPUs (AMD EPYC)."]}